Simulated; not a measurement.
{"formula": "SrGa4O7", "space_group": "Pmn2_1", "property": "electric field gradients and quadrupole couplings", "method": {"name": "r²SCAN", "program": "dft", "known_error": "In our tests on 74 crystals, 83 quadrupole couplings of various elements lay typically 10% from the measured ones, and within 25% four times in five, though small ones can be far off."}, "notes": ["The gradients are for atoms at rest. Vzz is the tensor's principal value of largest size. A coupling is the size of eQVzz/h, for the isotope's tabulated quadrupole moment Q (Stone, IAEA, INDC(NDS)-0833, 2021). A site's number counts its element's sites in the structure's order.", "The remaining notes are on the crystal's structure and ground state.", "The gap in r²SCAN is typically 20 to 30% too narrow, by our tests."], "caution": "Some of these results are doubtful; see the notes after them.", "values": {"sites": {"Sr": {"Vzz_1e21_V_per_m2": 3.87, "asymmetry": 0.57, "isotope": "87Sr", "quadrupole_coupling_size_MHz": 28.5, "highest_NQR_line_MHz": 4.62}, "Ga1": {"Vzz_1e21_V_per_m2": 6.03, "asymmetry": 0.28, "Vzz_axis": "at 83° to its shortest bond (to O)", "isotope": "69Ga", "quadrupole_coupling_size_MHz": 24.9, "highest_NQR_line_MHz": 12.6}, "Ga2": {"Vzz_1e21_V_per_m2": -8.7, "asymmetry": 0.35, "Vzz_axis": "at 24° to its shortest bond (to O)", "isotope": "69Ga", "quadrupole_coupling_size_MHz": 36.0, "highest_NQR_line_MHz": 18.3}, "O1": {"Vzz_1e21_V_per_m2": -7.57, "asymmetry": 0.87, "isotope": "17O", "quadrupole_coupling_size_MHz": 4.68, "highest_NQR_line_MHz": 1.27}, "O2": {"Vzz_1e21_V_per_m2": 6.27, "asymmetry": 0.97, "isotope": "17O", "quadrupole_coupling_size_MHz": 3.88, "highest_NQR_line_MHz": 1.03}, "O3": {"Vzz_1e21_V_per_m2": -6.91, "asymmetry": 0.8, "isotope": "17O", "quadrupole_coupling_size_MHz": 4.28, "highest_NQR_line_MHz": 1.17}, "O4": {"Vzz_1e21_V_per_m2": -7.03, "asymmetry": 0.15, "isotope": "17O", "quadrupole_coupling_size_MHz": 4.35, "highest_NQR_line_MHz": 1.3}}}, "structure": {"cell": {"a": 13.11, "b": 5.213, "c": 4.961}, "sites": [["Sr", "2a", 0, 0.1319, 0], ["Ga", "4b", 0.1172, 0.6696, 0.4585], ["Ga", "4b", 0.2486, 0.1816, 0.4442], ["O", "2a", 0, 0.8133, 0.3396], ["O", "4b", 0.1253, 0.7394, 0.8201], ["O", "4b", 0.1277, 0.3323, 0.3628], ["O", "4b", 0.2316, 0.8429, 0.317]], "relaxed_in": "r²SCAN", "starting_structure": "a calculated one from the Alexandria database"}, "ground_state": {"method": "r²SCAN", "program": "dft", "energy_above_hull_meV_per_atom": 67, "magnetic_order": "none"}, "notes_on_the_results": {"notes": ["By Löwdin's projections, Ga1's p orbital along the axis of Vzz holds 0.41 electrons, and the two across it 0.43 each on average; Ga2's p orbital along the axis of Vzz holds 0.44 electrons, and the two across it 0.41 each on average. These counts move charge from anions to cations, so they compare only between sites with like neighbours, and to about 0.03 electron. In our tests an imbalance of under 0.2 electron followed the gradient poorly.", "Where the asymmetry is near 1, Vzz's sign and axis say little.", "The remaining notes are on the crystal's structure and ground state.", "Another structure of this formula, a measured one (COD 2002229) in space group C2/c, lies 63 meV per atom below the crystal."]}, "run_times": {"this_property": ["r²SCAN single point with electric field gradients (24 atoms, 120 k-points): 14 s on 16 vCPUs (AMD EPYC).", "r²SCAN single point (24 atoms, 120 k-points): 23 s on 16 vCPUs (AMD EPYC).", "Together these used 9.9 vCPU-minutes."]}}